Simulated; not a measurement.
{"formula": "Al2SiS", "space_group": "I-42d", "property": "effective masses", "method": {"name": "r²SCAN without spin–orbit coupling or phonons, as the bare bands' conductivity masses, averaged over each edge's carriers at 300 K", "program": "The DFT code and BoltzTraP2 26.3.1", "known_error": "In our tests against HSE06 with spin–orbit coupling, r²SCAN's mean masses were 8% off for the electrons of 12 semiconductors and 13% off for the holes of nine, which were mostly too light."}, "notes": ["A carrier's mass is the harmonic mean over directions.", "The distance to the next band is the least at one k-point, among the states within 0.1 eV of the edge.", "Coordinates of k are in the reciprocal axes of the conventional cell.", "The remaining notes are on the crystal's structure and ground state.", "The gap in r²SCAN is typically 20 to 30% too narrow, by our tests."], "structure": {"cell": {"a": 5.545, "c": 11.265}, "sites": [["Al", "8d", 0.2469, 0.25, 0.125], ["Si", "4a", 0, 0, 0], ["S", "4b", 0, 0, 0.5]], "relaxed_in": "r²SCAN", "starting_structure": "a calculated one from the Alexandria database"}, "values": {"electron_mass_mₑ": 0.41, "electron_masses_by_direction_mₑ": {"in the ab plane": 0.45, "along c": 0.34}, "electron_density_of_states_mass_mₑ": 0.59, "effective_density_of_conduction_states_at_300_K_per_cm3": 1.1e+19, "conduction_bottom_at": "near k = (0, 0, 0.91)", "distance_to_the_next_conduction_band_eV": 0.0, "hole_mass_mₑ": 0.7, "hole_masses_by_direction_mₑ": {"in the ab plane": 0.73, "along c": 0.66}, "hole_density_of_states_mass_mₑ": 2.1, "effective_density_of_valence_states_at_300_K_per_cm3": 7.9e+19, "valence_top_at": "near k = (0.34, 0.34, 0)", "distance_to_the_next_valence_band_eV": 0.0}, "ground_state": {"method": "r²SCAN", "program": "dft", "energy_above_hull_meV_per_atom": 77, "magnetic_order": "none"}, "run_times": {"this_property": ["r²SCAN single point with band energies, 2 runs (8 atoms, 75 k-points): 5 s (bands at 1 k-point) and 7 s (bands at 38 k-points) on 4 vCPUs (AMD EPYC).", "r²SCAN single point with band energies, 5 runs (8 atoms, 75 k-points): from 7 s (bands at 241 k-points) to 13 s (bands at 320 k-points) on 16 vCPUs (AMD EPYC), summing to 46 s.", "BoltzTraP2, band interpolation and Boltzmann transport (8 atoms, 5 bands, 692 irreducible k-points): 19 s on 4 vCPUs (AMD EPYC).", "Together these used 14 vCPU-minutes."]}}